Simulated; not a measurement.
{"formula": "TiSb3S8", "space_group": "R-3m", "property": "lattice thermal conductivity", "of": {"temperature_K": 300}, "method": {"name": "the phonons' Boltzmann equation with three-phonon, four-phonon and isotope scattering but none by electrons, and wave-like tunnelling between branches, on forces from r²SCAN+rVV10", "program": "The DFT code, phono3py 4.13 and FourPhonon 1.3, with our own scripts for the force constants", "known_error": "In our test on six metals, against the lattice's part in published calculations that have the electrons' scattering, three came within 15% and three were about 2 to 4 times too high, and four carbides and nitrides that we checked for their high values were 4 to 9 times too high."}, "notes": ["The crystal is taken as perfectly ordered, and any mixing of its elements on one kind of site, as in a solid solution, would usually lower the conductivity, and greatly if their masses differ widely.", "The conductivity is a mean over directions, for the perfect lattice as it is at 0 K, whether or not that survives to this temperature.", "The force constants were fitted to the forces in 90 randomly displaced supercells, without the long-range forces of Born charges, which need a gap.", "Across weak bonds the value is the least sure: in three layered crystals, other random supercells moved it by 11 to 24%, and the ratio of the best direction to the worst by up to 37%.", "The strongest bonds set the cubic forces' share, which says little of a loosely held atom.", "The carriers' medians are weighted by the heat that each mode carries, and that of the free path needn't be the product of the other two. These medians follow whichever modes still carry the heat, so more scattering can raise them.", "The carriers' speed along a direction is only its part that way, and the figures that name no direction are of the mean.", "Branches are counted from the lowest at each wavevector.", "The phonons' mesh has 729 wavevectors, and a listed mode's share of the heat is that of all its equivalent wavevectors together. The modes nearest Γ also stand for the longer waves that the mesh misses, so their shares, and those of the lowest frequencies, depend on the mesh.", "Tunnelling between branches is in the conductivity, and is left out of the shares of the heat and of the medians.", "An element's sites are numbered in the order in which the structure lists them.", "The heat capacity and the diffusivity too are the vibrations' alone.", "The supercells' electrons are smeared by 0.2 eV, which weakens any anomaly that comes from the Fermi surface.", "Wavevectors q are in the reciprocal axes of the conventional cell.", "The values leave out spin–orbit coupling."], "caution": "Some of these results are doubtful; see the notes after them.", "values": {"conductivity_W_per_m_K": 5.4, "conductivity_by_axis_W_per_m_K": {"a": 7.0, "b": 7.0, "c": 2.0}, "isotopically_pure_conductivity_W_per_m_K": 5.4, "conductivity_in_100_nm_grains_W_per_m_K": 3.1, "conductivity_by_axis_within_one_100_nm_grain_W_per_m_K": {"a": 4.3, "b": 4.3, "c": 0.85}, "frequency_below_which_heat_is_carried_in_100_nm_grains_cm-1": {"50%": 52, "90%": 145}, "percent_of_heat_by_the_lowest_three_branches_in_100_nm_grains": 63, "lattice_thermal_diffusivity_mm2_per_s": 3.2, "isochoric_heat_capacity_MJ_per_m3_K": 1.67, "heat_carriers": {"median_free_path_nm": 65, "median_speed_km_per_s": 2.9, "median_lifetime_ps": 28, "percent_of_heat_capacity_that_carries_half_the_heat": 0.95}, "heat_carriers_along_the_best_direction": {"median_speed_km_per_s": 2.6, "median_lifetime_ps": 22, "percent_of_heat_capacity_that_carries_half_the_heat": 0.52}, "heat_carriers_along_the_worst_direction": {"median_speed_km_per_s": 1.6, "median_lifetime_ps": 62, "percent_of_heat_capacity_that_carries_half_the_heat": 0.08}, "frequency_below_which_heat_is_carried_cm-1": {"50%": 37, "90%": 106}, "percent_of_heat_by_frequency_cm-1": {"0 to 20": 12, "20 to 40": 44, "40 to 60": 19, "60 to 80": 6, "80 to 100": 6, "100 to 120": 4, "120 to 140": 2, "140 to 160": 2, "over 160": 4}, "percent_of_heat_by_branch": {"1": 22, "2": 27, "3": 28, "4": 2, "5": 2, "6": 4, "7 to 36": 15}, "modes_that_carry_the_most_heat": [{"branch": 3, "at": "q = (1/9, 0, 0)", "equivalent_wavevectors": 6, "frequency_cm-1": 32, "speed_km_per_s": 5.4, "lifetime_ps": 50, "percent_of_heat": 6.0}, {"branch": 3, "at": "q = (1/9, 0, 1/3)", "equivalent_wavevectors": 6, "frequency_cm-1": 35, "speed_km_per_s": 5.1, "lifetime_ps": 47, "percent_of_heat": 4.8}, {"branch": 3, "at": "q = (0, 1/9, 1/3)", "equivalent_wavevectors": 6, "frequency_cm-1": 33, "speed_km_per_s": 5.0, "lifetime_ps": 48, "percent_of_heat": 4.7}, {"branch": 2, "at": "q = (1/9, 0, 0)", "equivalent_wavevectors": 6, "frequency_cm-1": 19, "speed_km_per_s": 3.2, "lifetime_ps": 88, "percent_of_heat": 3.8}, {"branch": 2, "at": "q = (1/9, 0, 1/3)", "equivalent_wavevectors": 6, "frequency_cm-1": 20, "speed_km_per_s": 2.9, "lifetime_ps": 77, "percent_of_heat": 2.6}, {"branch": 2, "at": "q = (0, 1/9, 1/3)", "equivalent_wavevectors": 6, "frequency_cm-1": 22, "speed_km_per_s": 3.0, "lifetime_ps": 60, "percent_of_heat": 2.1}, {"branch": 1, "at": "q = (1/9, 0, 1/3)", "equivalent_wavevectors": 6, "frequency_cm-1": 18, "speed_km_per_s": 2.2, "lifetime_ps": 92, "percent_of_heat": 1.9}, {"branch": 3, "at": "q = (0, 0, 1/3)", "equivalent_wavevectors": 2, "frequency_cm-1": 18, "speed_km_per_s": 2.7, "lifetime_ps": 150, "percent_of_heat": 1.8}], "heat_capacity_weighted_anharmonic_linewidth_percent_of_frequency": 3.1, "cubic_forces_at_classical_thermal_displacements_percent_of_harmonic": 17, "four_phonon_percent_of_heat_carrying_phonons_scattering": 6, "tunnelling_percent_of_conductivity": 5}, "structure": {"cell": {"a": 7.314, "c": 17.761}, "sites": [["Ti", "3a", 0, 0, 0], ["Sb", "9e", 0.5, 0, 0], ["S", "6c", 0, 0, 0.2459], ["S", "18h", 0.1576, 0.8424, 0.0801]], "relaxed_in": "r²SCAN+rVV10", "starting_structure": "a calculated one from the Alexandria database"}, "ground_state": {"method": "r²SCAN+rVV10", "program": "dft", "energy_above_hull_meV_per_atom": 61, "magnetic_order": "none"}, "notes_on_the_results": {"notes": ["Its phonons live so long that scattering by electrons, which is left out, may well dominate. So the conductivity may be several times too high, and fall too fast with temperature.", "In r²SCAN+rVV10 the crystal has no gap, or one of under 0.1 eV. Heat that electrons carry, which is most of a good metal's, is left out, and so is their scattering of phonons. In our test, InAs, InSb and black phosphorus, whose calculated gaps are under 0.1 eV, came within 13% of their measured conductivities. Cu, TiC and θ-TaN came within 15% of the lattice's part in published calculations that have that scattering, but W was 4 times as high. Al was about 2 to 3.5 times as high as published even without it. TiN, HfN, TaC and NbC, which were checked for their high values, were 4 to 9 times as high as published lattice parts.", "The conductivity would be 6% higher without four-phonon scattering, and 4% lower in the relaxation-time approximation.", "Our own correction for the longest sound waves, which phono3py's mesh samples poorly, gives 12% of the conductivity.", "The grains' walls are taken to scatter every phonon. The conductivity in grains includes 0.27 W/(m K) of tunnelling, which was calculated again with the walls' scattering added to the modes' widths. The values by axis within one grain include tunnelling.", "Tunnelling isn't calculated again for the mean values without four-phonon scattering and with one isotope of each element, but is held at 0.27 W/(m K).", "By the fitted force constants, the lowest optical mode at Γ is 63 cm⁻¹, moving the atoms mostly along c, with 83% of its kinetic energy on Sb and 16% on S (14% on S2); and the lowest mode of the waves that double the cell, at q = (0, 0, 3/2), is 26 cm⁻¹, moving the atoms mostly perpendicular to c, with 57% of its kinetic energy on Sb and 35% on S (27% on S2). Under 40 cm⁻¹ the fit can be off by tens of cm⁻¹, and can hide a weak instability. A mode can be low because its atoms are heavy, so these shares needn't show which atom is held most loosely.", "A separate calculation of its harmonic spectrum, by frozen waves, found no imaginary mode at its own wavevectors.", "The remaining notes are on the crystal's structure and ground state.", "The crystal's relaxation began in space group C2/m with 12 atoms in the primitive cell, and ended within 0.03 Å of the higher symmetry of space group R-3m."]}, "run_times": {"this_property": ["Drawing of randomly displaced supercells: 2 s on 4 vCPUs (AMD EPYC).", "r²SCAN+rVV10 single point, 94 runs: from 11 s (36 atoms, 24 k-points) to 52 s (60 atoms, 36 k-points) on 16 vCPUs (AMD EPYC), summing to 35 min.", "phono3py and FourPhonon, phonon Boltzmann transport with three-phonon scattering and randomly sampled four-phonon processes, after a fit of force constants to given forces (12 atoms, 729 three-phonon q-points): 3.2 min on 16 vCPUs (AMD EPYC).", "Together these used 10 vCPU-hours."]}}